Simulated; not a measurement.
{"formula": "BaCaCu2As2", "space_group": "P-3m1", "property": "optical response and colour of a metal", "method": {"name": "r²SCAN", "program": "dft", "known_error": "In our tests on 21 metals, its reflectance near 633 nm missed the measured one by 4 percentage points in the median, but by 19 to 28 in copper, TiN and AuAl₂, and in an earlier test by 38 in VN."}, "notes": ["The spectrum is that of independent particles, without local fields or spin–orbit coupling. The free electrons' damping isn't calculated, but taken as 0.1 eV. The transitions between bands are smeared by 0.1 eV, and their lifetimes, which would smooth peaks and dips, are left out.", "A reflectance is a flat surface's at normal incidence, and the colour is that of its mirror reflection in daylight. They and ε are means over polarisations. The film is free-standing and has that mean ε, and the sunlight is AM1.5G. The sphere is far smaller than the wavelength, and a value for a range is a mean over photon energy.", "r²SCAN puts the filled d bands of Cu too high, so any transitions from them begin too low, in a true metal by some tenths of an eV."], "caution": "Some of these results are doubtful; see the notes after them.", "structure": {"cell": {"a": 4.246, "c": 8.566}, "sites": [["Ba", "1a", 0, 0, 0], ["Ca", "1b", 0, 0, 0.5], ["Cu", "2d", "1/3", "2/3", 0.2794], ["As", "2d", "1/3", "2/3", 0.7269]], "relaxed_in": "r²SCAN", "starting_structure": "a calculated one from the Open Quantum Materials Database"}, "values": {"unscreened_plasma_energy_of_free_electrons_eV": null, "polarisation_of_plasmon_and_onset": "none, as they are those of the mean ε", "lowest_plasmon_eV": null, "interband_onset_eV": null, "reflectance_percent": {"450 nm": 43, "550 nm": 42, "633 nm": 45, "650 nm": 44}, "permittivity_at_633_nm": {"ε1": 17, "ε2": 14}, "interband_ε2": {"0.5 eV": 0.17, "0.75 eV": 0.08, "1 eV": 0.15, "1.25 eV": 2.6, "1.5 eV": 5.4, "2 eV": 15, "3 eV": 13, "5 eV": 6.0}, "colour_CIELAB": {"L*": 72, "a*": 1, "b*": 0, "C*": 1}, "sunlight_absorbed_by_an_opaque_piece_percent": 61, "daylight_through_a_10_nm_film_percent": 28, "width_of_hyperbolic_range_eV": 0.0, "absorption_of_a_small_sphere_in_water_um2_per_um3": {"400 to 700 nm": 11, "700 to 1350 nm": 1.3}, "mean_interband_ε2_from_800_to_2500_nm": 1.5}, "ground_state": {"method": "r²SCAN", "program": "dft", "energy_above_hull_meV_per_atom": 3, "magnetic_order": "none"}, "notes_on_the_results": {"notes": ["In this method it is a semimetal, whose few free carriers depend on how the Fermi level is smeared. Their plasma energy comes out about 0.9 eV (1.1 across c and 0.5 along c), which is too rough to count as a value, and the plasmon gets none either.", "Up to 8 eV, the mean ε₂ of the transitions between bands has local peaks of 16 at 2.5 eV and 8.0 at 6.1 eV. It is already over 1 at 0.3 eV, the lowest energy that is looked at, so no onset is given. But it falls under 1 higher up. Counting only energies below 5 eV, it stays there longest from 0.40 eV, and that stretch ends at 1.14 eV.", "At 633 nm, depending on the polarisation, it reflects 48% across c and 38% along c, a contrast of 9 points by the unrounded values.", "The absorption of a small sphere of it in water has no strong, clear peak between 0.5 and 5 eV, but rises to 61 μm² per μm³ by 5 eV. The sphere's plasmon needs ε₁ near −3.5 and a small ε₂.", "From 4.59 eV to 5.11 eV, ε₁ is negative for one polarisation and positive for another, and that is the widest of several such stretches. But to count as hyperbolic it has to be larger in size than ε₂ in both, and no such range is 0.05 eV wide. Within that stretch it comes nearest at 4.96 eV, where ε is −0.71 + 7.0i across c and 1.8 + 4.7i along c.", "The remaining notes are on the crystal's structure and ground state.", "The ground state's bands, in r²SCAN, touch or overlap only slightly, and that functional can close a real gap."]}, "run_times": {"this_property": ["r²SCAN single point with independent-particle optics (6 atoms, 500 k-points, 94 bands, k·p interpolation between the k-points): 55 s on 4 vCPUs (AMD EPYC)."]}}